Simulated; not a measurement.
{"formula": "MgCd2O3", "space_group": "Cc", "property": "large polarons", "method": {"name": "r²SCAN, by Fröhlich's model and Feynman's solution of it, from the band masses, the Born charges and the vibrations at Γ", "program": "dft", "known_error": "In our tests on six simple semiconductors and halides, the electrons' coupling lay within 20% of the value that follows from measurements in five (listed by Devreese, arXiv:cond-mat/0004497) and was half of it in CuCl (whose measured phonon we took from memory), and holes, edges of d or f bands and compounds of Pb, Bi or Po weren't tested."}, "notes": ["Masses are in electron masses, at the polar phonons' energy from each band edge, and α is the Fröhlich coupling. The model leaves out short-range forces, which can trap a carrier whatever its α.", "The remaining notes are on the crystal's structure and ground state.", "The gap of an oxide of Zn, Cd, In or tetravalent Sn in r²SCAN is often half the real one."], "caution": "Some of these results are doubtful; see the notes after them.", "values": {"electron_frohlich_coupling": 0.774, "electron_polaron_binding_meV": 47, "electron_polaron_mass_m_e": 0.26, "hole_frohlich_coupling": 2.59, "hole_polaron_binding_meV": 163, "hole_polaron_mass_m_e": 4.2, "mean_longitudinal_polar_phonon_meV": 60}, "structure": {"cell": {"a": 5.968, "b": 10.457, "c": 5.924, "beta": 108.53}, "sites": [["Mg", "4a", 0, 0.0795, 0], ["Cd", "4a", 0.0026, 0.2433, 0.4986], ["Cd", "4a", 0.4964, 0.0841, 0.4985], ["O", "4a", 0.1088, 0.0676, 0.3522], ["O", "4a", 0.1174, 0.2349, 0.8893], ["O", "4a", 0.1526, 0.4147, 0.3887]], "relaxed_in": "r²SCAN", "starting_structure": "a calculated one from the Alexandria database"}, "ground_state": {"method": "r²SCAN", "program": "dft", "energy_above_hull_meV_per_atom": 108, "magnetic_order": "none"}, "notes_on_the_results": {"notes": ["ε∞ is 4.46 and ε₀ is 8.71, and 1/ε∞ − 1/ε₀, as a mean over directions, is 0.109. The longitudinal polar modes that screen most lie between 36 and 73 meV.", "Electrons, at Γ: the conductivity mass is 0.23, and α uses ⟨√m⟩² = 0.22. Summed over the polar modes, α is 0.77, and with a mean phonon of 60 meV the length √(ħ/2mω) is 17.0 Å. The polaron is bound by 47.3 meV, and its mass is 0.26.", "Holes, at Γ: the conductivity mass is 2.4, and α uses ⟨√m⟩² = 2.5. Summed over the polar modes, α is 2.59, and with a mean phonon of 61 meV the length √(ħ/2mω) is 5.0 Å. The polaron is bound by 163 meV, and its mass is 4.2. By direction and band, the masses run from about 0.33 to 5.7 or more, so one mass stands for them only roughly. So heavy a carrier, with so short a length, may really be a small polaron, which this model doesn't describe. The band is no ellipsoid, and by a rough estimate its warping could change the polaron's mass by a tenth to a fifth.", "Each band within 0.12 eV of an edge is calculated out to 0.4 Å⁻¹ from it, and interpolated smoothly between the calculated directions. The conductivity mass is from the carriers' mean squared speed in those bands, by Boltzmann's weights. Their kT is set to two fifths of the phonons' energy, so that a parabolic band's current would be carried at that energy.", "For the coupling and the range of masses, a band is taken as a parabola in each direction, which understates α and the polaron's mass where it flattens further out. Where it doesn't reach the phonons' energy, the parabola is fitted where it comes nearest to that, and is rough. In the coupling, a split-off band counts by its Boltzmann factor at 300 K, or is left out if it's over 0.04 eV away and flat in some direction. A polaron's mass is the conductivity mass times the factor that Feynman's whole solution gives for the ellipsoid that best fits its band.", "With so narrow a calculated gap, ε∞ and a light band's mass can be far off, and the polarons' values with them.", "The remaining notes are on the crystal's structure and ground state.", "Another structure of this formula, one from Alexandria in space group Cmc2_1, lies 23 meV per atom below the crystal."]}, "run_times": {"this_property": ["r²SCAN DFPT Γ-point phonons, permittivity and Born charges with their ground state (12 atoms, 135 k-points, 525-point k-mesh for the density and further k-points of its own for the field's response): 4.7 min on 16 vCPUs (AMD EPYC).", "r²SCAN single point with band energies (12 atoms, 60 k-points, bands at 105 k-points): 11 s on 16 vCPUs (AMD EPYC).", "r²SCAN single point with band energies, 3 runs (12 atoms, 60 k-points): from 8 s (bands at 8 k-points) to 12 s (bands at 6 k-points) on 4 vCPUs (AMD EPYC), summing to 30 s.", "r²SCAN single point with band energies (12 atoms, 60 k-points, bands at 169 k-points): 46 s on 4 vCPUs (Intel Xeon).", "Together these used 83 vCPU-minutes."]}}